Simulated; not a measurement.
{"formula": "Fe2WGa", "space_group": "Fm-3m", "property": "orbital make-up of the electronic states", "method": {"name": "r²SCAN, with Löwdin's projections of the states", "program": "our DFT code", "known_error": "In our tests on 61 crystals, our DFT code and VASP agreed within 0.05 eV on a centre and 1 point on a share nine times in ten, but another choice of orbitals often changes a share by 10 to 60% of itself, and typically moves a centre by 0.1 eV, or by 0.3 for an early metal's d and 0.7 for a metal's p."}, "notes": ["Our DFT code projects the states on free atoms' orbitals, made orthogonal by Löwdin's method, and our own script averages over energy, so counts and shares are approximate.", "A shell's centre is the mean energy of the middle 80% of its filled states, over all its element's atoms, and its marks are the means around their 10% and 90% points. Its count includes its share of the bonds, so a formally empty shell has one too.", "Energies are from the Fermi level, and states are counted down to −12 eV, or −17 for W 5d, Ga 4s and Ga 4p. A shell may have gaps between its marks, so its centre is a mean and needn't be a level. Weight in a distant band can pull a mark far out, and the centre too.", "Densities of states are of both spins, and are converged to about 5%, except beside narrow peaks and in dips. Those at the Fermi level are averaged over about 0.1 eV, so beside a steep edge they take in its tail.", "The rest of the states lies in shells that aren't named, such as most elements' outer s, or in no orbital, as between the atoms. Most metals' empty p shells aren't projected on, so their neighbours' counts and shares take in part of that weight.", "These states are calculated without spin–orbit coupling, which would split W 5d.", "The remaining notes are on the crystal's structure and ground state.", "r²SCAN puts the magnetic metals Cr, Fe and Co too low in energy beside many of their compounds, so one that has been made can seem unstable, most of all where that element is among its competing phases.", "r²SCAN can give a metal moments that are too large, or that the real one lacks, and can choose the wrong order."], "caution": "The crystal's structure or ground state is in some doubt; see the notes after the results.", "structure": {"cell": {"a": 5.903}, "sites": [["Fe", "8c", 0.25, 0.25, 0.25], ["W", "4a", 0, 0, 0], ["Ga", "4b", 0.5, 0.5, 0.5]], "relaxed_in": "r²SCAN", "starting_structure": "a calculated one from the Alexandria database"}, "values": {"filled_shells": {"Fe 3d": {"electrons_per_atom": 6.8, "centre_eV": -2.6, "lower_mark_eV": -4.6, "upper_mark_eV": -0.9}, "W 5d": {"electrons_per_atom": 5.0, "centre_eV": -3.37, "lower_mark_eV": -5.9, "upper_mark_eV": -1.4}, "Ga 4s": {"electrons_per_atom": 1.1, "centre_eV": -8.35, "lower_mark_eV": -9.9, "upper_mark_eV": -4.4}, "Ga 4p": {"electrons_per_atom": 2.7, "centre_eV": -4.28, "lower_mark_eV": -6.9, "upper_mark_eV": -1.7}}, "states_at_the_fermi_level_per_eV_per_atom": 0.4, "mean_states_per_eV_per_atom_in_ranges_from_the_fermi_level": {"−1.5 to 0 eV": 0.66, "−0.3 to 0 eV": 0.43, "0 to 0.3 eV": 0.52, "0 to 1.5 eV": 0.65}, "shares_at_the_fermi_level_percent": {"Fe 3d": 59, "W 5d": 26, "Ga 4p": 8, "Ga 4s": 1, "the rest": 7}, "states_at_the_fermi_level_per_eV_per_atom_of_its_element": {"Fe 3d": 0.47, "W 5d": 0.41, "Ga 4s": 0.011, "Ga 4p": 0.13}}, "ground_state": {"method": "r²SCAN", "program": "our DFT code", "energy_above_hull_meV_per_atom": 121, "magnetic_order": "antiferromagnetic"}, "notes_on_the_results": {"notes": ["Within 1.5 eV of the Fermi level the density of states, per eV and atom and averaged over about 0.1 eV, is highest (1.61) at the lower end of that range. Within 1.5 eV of the Fermi level it is lowest (0.32) at −0.60 eV.", "The remaining notes are on the crystal's structure and ground state.", "In its magnetic order, a distortion strains the crystal by up to 2.1%, which is averaged out in the structure that is given."]}, "run_times": {"this_property": ["Our DFT code, r²SCAN single point with density of states (8 atoms, 486 k-points, 3,072-point k-mesh for the density of states, spin-polarised): 31 s on 16 vCPUs (AMD EPYC)."]}}